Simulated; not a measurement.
{"material": "Pnma CoB(001) on Cmcm Nb₂B₃(010)", "family": "joints between two conductors", "design": {"substrate": "Nb2B3", "film": "CoB", "fit": 1}, "method": "One abrupt interface between two stoichiometric slabs in vacuum, at 0 K, with the film strained to the substrate. Indices are on the axes of each space group's standard setting. Each crystal was relaxed beforehand in r²SCAN+rVV10 in VASP. The learned potential PET-MAD ranked its faces and endings, and with D3 chose the arrangement, and but for magnetic metals and some other magnets set the film's thinning and inner displacements and each slab's far face, which DFT holds as they are. r²SCAN+rVV10 in our DFT code (PAW, 480 eV, dipole correction) relaxed up to 6 Å on each side of the interface, and the same atoms of each slab alone, for up to three pairs of endings. The values are those of the pair with the highest work of separation less the cost of its two cuts, which is the potential's less what the bare slabs gain in DFT.", "check_against_measurements": {"summary": "The works were compared with published values for 30 pairs. The 6 pairs of solid elements, whose values rest on estimated surface energies, were 0.27 J/m² off (root mean square), but the 24 of a metal on a carbide, nitride or boride, mostly measured as liquid drops and then raised by 28% (the median by which the solid metals' calculated surface energies exceed their liquids' measured surface tensions), were 1.3 J/m² too high on average, and their differences hardly beat predicting none (1.15 against 1.26 J/m²). The work functions of 41 faces, nearly all of elements, were 0.31 eV off, and 0.11 eV too low on average. Works between other compounds, and the distance, are unchecked. About a fifth of the library was added after this comparison: most of its magnets, ordered alloys and semimetals, every crystal of over 24 atoms, and those with Pr, Nd or a noble gas.", "properties": {"work of separation": {"bar": "missed, with an error in a change of 1.18 J/m², against a bar of 0.45 and 1.44 for predicting no change", "least_change_taken_as_resolved": "1.45 J/m²"}, "contact potential": {"bar": "missed, with an error in a change of 0.41 eV, against a bar of 0.30 and 0.82 for predicting no change", "least_change_taken_as_resolved": "0.45 eV"}}}, "warnings": ["Nothing tests how far the two crystals would react in time, or whether this interface could be grown. Other faces, endings or oxygen contents can give very different values."], "substrate": {"formula": "Nb2B3", "space_group": "Cmcm", "lattice_lengths_A": [3.302, 19.476, 3.123], "face": "(010)", "cells_in_the_ending": 1, "outer_planes_before_relaxing": "Nb, B at 0.7 Å, B at 1.7 Å, Nb at 2.6 Å", "on_the_relaxed_bare_face": "each element's outermost atom lies at a depth of 0.0 Å for Nb and 0.7 Å for B", "bare_work_function_eV": 4.17}, "film": {"formula": "CoB", "space_group": "Pnma", "lattice_lengths_A": [5.106, 3.041, 3.88], "face": "(001)", "cells_in_the_ending": 1, "outer_planes_before_relaxing": "CoB, CoB at 1.0 Å, CoB at 1.9 Å, CoB at 2.9 Å", "on_the_relaxed_bare_face": "each element's outermost atom lies at a depth of 0.0 Å for Co and 0.1 Å for B", "note": "The lattice lengths are the unstrained crystal's, and the bare levels the strained film's.", "bare_work_function_eV": 4.9}, "fit": "2 cells of CoB(001) on 3 of Nb₂B₃(010), with [010] along [001], in 30.9 Å² and 108 atoms; the film is strained by +2.7% and −3.0% in the plane and +0.3% along its normal", "values": {"work_of_separation_J_per_m2": 4.7, "shortest_distance_across_A": 2.14, "contact_potential_eV": 0.73}, "standard_errors": {"work_of_separation_J_per_m2": 0.01, "contact_potential_eV": 0.17, "shortest_distance_across_A": 0.01}, "definitions": {"work_of_separation_J_per_m2": "The energy to part the interface into two relaxed slabs, with the film still strained.", "shortest_distance_across_A": "The shortest distance between an atom of the substrate and one of the film.", "contact_potential_eV": "The film's work function less the substrate's, on the bare faces that join.", "standard_errors": "Rough allowances for tied endings, a field in a slab, charge in r²SCAN's bands or a semimetal's gap on the k-mesh. They aren't statistical, and leave out the method's own error."}, "search": ["the learned potential PET-MAD, with D3's dispersion, relaxed 32 placings of 2 pairs of endings, and has a work of separation of 4.95 J/m² for this one", "Nb₂B₃ ends, before relaxing and in one cell of its face, in Nb, B at 0.7 Å, B at 1.7 Å, Nb at 2.6 Å", "CoB ends, before relaxing and in one cell of its face, in CoB, CoB at 1.0 Å, CoB at 1.9 Å, CoB at 2.9 Å"], "other_endings": ["in the same DFT with CoB ending in another arrangement of the same planes, which ranks 0.05 J/m² behind: contact potential +1.07 eV and work of separation 4.72 J/m², with a bare work function of 5.24 eV for CoB and B–Nb nearest across (its joined cell's furthest atom, of B, moved 0.25 Å)", "another pair of endings ties with the first, in this ranking or in the potential's alone, so its values could have come first"], "bonding": "shortest distance across 2.14 Å (B–Nb, the film's atom first); contacts within 1.17 times their covalent radii and 0.7 Å of both atoms' shortest: B–Nb 16.2 per nm² at 2.14–2.82 Å, Co–B 3.2 per nm² at 2.39 Å, Co–Nb 19.4 per nm² at 2.56–2.96 Å", "structure": {"cell_A": [[3.123, 0.0, 0.0], [0.0, 9.905, 0.0], [0.0, 0.0, 43.2]], "symbols": "Nb B B Nb B B Nb B B Nb Nb B B Nb B B Nb B B Nb Nb B B Nb B B Nb B B Nb Nb B B Nb B B Nb B B Nb Nb B B Nb B B Nb B B Nb Nb B B Nb B B Nb B B Nb B Co Co B B Co Co B B Co Co B B Co Co B B Co Co B B Co Co B B Co Co B B Co Co B B Co Co B B Co Co B B Co Co B B Co Co B", "substrate_atoms": 60, "positions_from_the_learned_potential_A": [[0.78, 1.65, 6.72], [2.34, 3.3, 7.42], [0.78, 3.3, 8.36], [2.34, 1.65, 9.28], [0.78, 3.3, 10.16], [2.34, 3.3, 11.05], [0.78, 1.65, 11.93], [2.34, 3.3, 12.84], [0.78, 3.3, 13.8], [2.34, 1.65, 14.53], [0.78, 3.3, 16.38], [2.34, 1.65, 17.11], [0.78, 1.65, 18.07], [2.34, 3.3, 18.98], [0.78, 1.64, 19.87], [2.34, 1.64, 20.78], [0.78, 0.02, 21.68], [2.34, 1.61, 22.65], [0.78, 1.63, 23.62], [2.35, 9.81, 24.43], [0.78, 4.95, 6.72], [2.34, 6.6, 7.42], [0.78, 6.6, 8.36], [2.34, 4.95, 9.28], [0.78, 6.6, 10.16], [2.34, 6.6, 11.05], [0.78, 4.95, 11.93], [2.34, 6.6, 12.84], [0.78, 6.6, 13.8], [2.34, 4.95, 14.53], [0.78, 6.6, 16.38], [2.34, 4.95, 17.11], [0.78, 4.95, 18.07], [2.34, 6.6, 18.98], [0.78, 4.94, 19.85], [2.34, 4.94, 20.73], [0.78, 3.27, 21.63], [2.34, 4.96, 22.49], [0.78, 4.96, 23.35], [2.35, 3.36, 24.21], [0.78, 8.25, 6.72], [2.34, 9.9, 7.42], [0.78, 9.9, 8.36], [2.34, 8.25, 9.28], [0.78, 9.9, 10.16], [2.34, 9.9, 11.05], [0.78, 8.25, 11.93], [2.34, 9.91, 12.84], [0.78, 9.91, 13.8], [2.34, 8.25, 14.53], [0.78, 9.91, 16.38], [2.34, 8.25, 17.11], [0.78, 8.25, 18.07], [2.34, 9.91, 18.98], [0.78, 8.27, 19.86], [2.34, 8.28, 20.74], [0.78, 6.62, 21.61], [2.34, 8.28, 22.55], [0.78, 8.26, 23.39], [2.35, 6.6, 24.2], [0.79, 3.38, 36.47], [2.35, 4.73, 36.48], [2.35, 2.4, 35.73], [0.79, 1.0, 35.75], [2.35, 5.6, 34.71], [0.79, 4.17, 34.62], [0.79, 1.67, 33.74], [2.35, 3.07, 33.73], [0.79, 3.43, 32.75], [2.35, 4.85, 32.75], [2.35, 2.37, 31.81], [0.79, 0.95, 31.81], [2.35, 5.57, 30.82], [0.79, 4.15, 30.81], [0.79, 1.67, 29.89], [2.35, 3.1, 29.89], [0.79, 3.44, 28.89], [2.35, 4.84, 28.87], [2.35, 2.33, 28.02], [0.79, 0.94, 27.9], [2.35, 5.57, 26.89], [0.79, 4.14, 26.86], [0.79, 1.69, 25.91], [2.35, 3.0, 26.3], [0.79, 8.33, 36.47], [2.35, 9.69, 36.48], [2.35, 7.35, 35.73], [0.79, 5.96, 35.75], [2.35, 0.65, 34.71], [0.79, 9.12, 34.62], [0.79, 6.62, 33.74], [2.35, 8.03, 33.73], [0.79, 8.38, 32.75], [2.35, 9.8, 32.75], [2.35, 7.32, 31.81], [0.79, 5.91, 31.81], [2.35, 0.61, 30.82], [0.79, 9.11, 30.81], [0.79, 6.63, 29.88], [2.35, 8.06, 29.88], [0.79, 8.41, 28.88], [2.35, 9.81, 28.86], [2.35, 7.34, 28.01], [0.79, 5.87, 27.95], [2.35, 0.62, 26.86], [0.79, 9.14, 26.83], [0.79, 6.75, 26.21], [2.35, 8.04, 26.11]], "relaxed_positions_A": [[0.78, 1.65, 6.72], [2.34, 3.3, 7.42], [0.78, 3.3, 8.36], [2.34, 1.65, 9.28], [0.78, 3.3, 10.16], [2.34, 3.3, 11.05], [0.78, 1.65, 11.93], [2.34, 3.3, 12.84], [0.78, 3.3, 13.8], [2.34, 1.65, 14.53], [0.78, 3.3, 16.38], [2.34, 1.65, 17.11], [0.78, 1.65, 18.07], [2.34, 3.3, 18.98], [0.78, 1.64, 19.88], [2.34, 1.63, 20.79], [0.78, 0.0, 21.7], [2.34, 1.62, 22.68], [0.78, 1.63, 23.61], [2.34, 9.79, 24.45], [0.78, 4.95, 6.72], [2.34, 6.6, 7.42], [0.78, 6.6, 8.36], [2.34, 4.95, 9.28], [0.78, 6.6, 10.16], [2.34, 6.6, 11.05], [0.78, 4.95, 11.93], [2.34, 6.6, 12.84], [0.78, 6.6, 13.8], [2.34, 4.95, 14.53], [0.78, 6.6, 16.38], [2.34, 4.95, 17.11], [0.78, 4.95, 18.07], [2.34, 6.6, 18.98], [0.78, 4.94, 19.86], [2.34, 4.94, 20.73], [0.78, 3.27, 21.64], [2.34, 4.96, 22.51], [0.78, 4.95, 23.38], [2.34, 3.37, 24.22], [0.78, 8.25, 6.72], [2.34, 9.9, 7.42], [0.78, 9.9, 8.36], [2.34, 8.25, 9.28], [0.78, 9.9, 10.16], [2.34, 9.9, 11.05], [0.78, 8.25, 11.93], [2.34, 9.91, 12.84], [0.78, 9.91, 13.8], [2.34, 8.25, 14.53], [0.78, 9.91, 16.38], [2.34, 8.25, 17.11], [0.78, 8.25, 18.07], [2.34, 9.91, 18.98], [0.78, 8.27, 19.88], [2.34, 8.27, 20.76], [0.78, 6.61, 21.63], [2.34, 8.25, 22.59], [0.78, 8.22, 23.43], [2.34, 6.56, 24.24], [0.78, 3.44, 36.53], [2.34, 4.79, 36.54], [2.35, 2.45, 35.79], [0.78, 1.06, 35.81], [2.35, 5.65, 34.77], [0.78, 4.22, 34.69], [0.78, 1.72, 33.8], [2.35, 3.13, 33.8], [0.78, 3.48, 32.81], [2.35, 4.91, 32.81], [2.35, 2.42, 31.88], [0.78, 1.01, 31.87], [2.35, 5.62, 30.88], [0.78, 4.21, 30.87], [0.78, 1.71, 29.94], [2.35, 3.16, 29.95], [0.78, 3.49, 28.95], [2.35, 4.9, 28.89], [2.35, 2.39, 28.07], [0.78, 0.98, 27.96], [2.35, 5.65, 26.91], [0.78, 4.19, 26.88], [0.78, 1.72, 26.0], [2.35, 3.06, 26.34], [0.78, 8.39, 36.53], [2.34, 9.74, 36.54], [2.35, 7.4, 35.79], [0.78, 6.01, 35.81], [2.35, 0.7, 34.77], [0.78, 9.18, 34.69], [0.78, 6.67, 33.8], [2.35, 8.08, 33.8], [0.78, 8.43, 32.81], [2.35, 9.86, 32.81], [2.35, 7.38, 31.88], [0.78, 5.96, 31.87], [2.35, 0.67, 30.88], [0.78, 9.16, 30.87], [0.78, 6.66, 29.94], [2.35, 8.11, 29.94], [0.78, 8.45, 28.95], [2.35, 9.87, 28.9], [2.35, 7.41, 28.06], [0.78, 5.93, 27.98], [2.35, 0.67, 26.92], [0.78, 9.17, 26.88], [0.78, 6.84, 26.25], [2.35, 8.11, 26.15]], "largest_force_eV_per_A": 0.027}, "run_times": ["structure search with the learned potential PET-MAD and D3 (108 atoms): 134 s on 16 vCPUs (Intel Xeon).", "r²SCAN+rVV10 relaxation of a slab in our DFT code, 4 runs (48 to 108 atoms): 53 to 223 s each on 16 vCPUs (AMD EPYC, Intel Xeon).", "r²SCAN+rVV10 single point of a slab in our DFT code, 4 runs (48 to 108 atoms): 35 to 290 s each on 16 vCPUs (AMD EPYC).", "r²SCAN+rVV10 relaxation of a slab in our DFT code (60 atoms): 211 s on 16 vCPUs (AMD EPYC).", "r²SCAN+rVV10 single point of a slab in our DFT code (60 atoms): 106 s on 16 vCPUs (AMD EPYC)."]}